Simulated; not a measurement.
{"material": "amorphous Ta₀.₉In₀.₁O₂.₄ on GaN", "family": "amorphous insulators on GaN and silicon carbide", "design": {"channel": "GaN", "host": "Ta", "guest": "In", "share": 0.1, "nitrogen": 0}, "what": "one periodic stack of amorphous Ta₀.₉In₀.₁O₂.₄ and GaN(0001), with two interfaces", "formula": "Ga120In3Ta27H18N120O81", "method": "Quenched from the melt with the learned potential PET-MAD, and partly relaxed in r²SCAN with the channel's inner planes held. The barriers use this stack's line-up, HSE06 edges for the channel, and dielectric-dependent PBE0 edges for the vibrating glass. The channel is two mirrored halves, whose backs are capped with hydrogen and face each other across a gap.", "check_against_measurements": {"summary": "Barriers for holes were compared with 18 photoemission values from three groups, mostly of simple oxides on GaN. A change of insulator within one group's values was 0.63 eV off, against 1.03 eV for predicting no change, but among the metal oxides alone it was hardly better than predicting no change. Barriers for electrons failed the same check (1.6 eV off, no better than no change), and oxynitrides, the interface's own dipole and the other properties are unchecked.", "properties": {"barrier for holes": {"bar": "missed, with an error in a change of 0.63 eV, where 0.5 was allowed and predicting no change gives 1.03", "least_change_taken_as_resolved": "0.65 eV"}}, "failed": {"barrier for electrons": "an error in a change of 1.63 eV, against a bar of 0.50 and 1.60 for predicting no change"}}, "known_limit": "Against 12 measured cases on GaN and SiC, ten of this method's conduction edges were within about 0.8 eV, as often high as low. MgO's was about 3 eV too low, and that of an oxide of Al and Ti 1.5 eV too high. So a change in the barrier for electrons between insulators was no better than predicting none.", "caveats": ["By our own rule, a cell is partly crystallised if its cations' strongest Bragg peak is over half a perfect crystal's. Glassy ones have 0.15 to 0.4 of it, and some lie between.", "The hybrid's gaps of these glasses can miss those of real films by about 2 eV either way. Silica's is 9.9 eV against a measured 8.9 (Afanas'ev and Stesmans, 2000), and MgO's barriers on GaN are 2.3 eV for holes and 0.1 for electrons, against a measured 1.2 and 2.8 (Supardan and colleagues, 2019)."], "against_photoemission": "This very pair wasn't compared. In the check's Ta₂O₅ on GaN, the insulator's conduction edge over the channel's valence edge is 0.78 eV above one group's measured value, and the barrier for holes is 0.44 eV above one group's measured value. This design may miss by another amount.", "quench_ps": 13.8, "partly_crystallised": false, "strongest_bragg_peak_of_the_cations": 0.238, "barriers_ev": {"electrons": 1.087, "holes": 1.268}, "r2scan_gap_at_one_k_point_ev": 2.17, "largest_force_left_ev_angstrom": 0.072, "structure_from_learned_potential": {"lattice_angstrom": [[9.567, 5.524, 0.0], [-9.567, 5.524, 0.0], [0.0, 0.0, 46.035]], "sites_fractional": [["Ga", 0.9976, 0.4965, 0.6102], ["Ga", 0.1594, 0.8253, 0.6104], ["Ga", 0.9938, 0.9948, 0.6088], ["Ga", 0.1627, 0.3265, 0.611], ["Ga", 0.3309, 0.6643, 0.6083], ["Ga", 0.3328, 0.1652, 0.6098], ["Ga", 0.4975, 0.4976, 0.6084], ["Ga", 0.6636, 0.8293, 0.6085], ["Ga", 0.4955, 0.9984, 0.61], ["Ga", 0.6673, 0.3303, 0.6106], ["Ga", 0.8295, 0.6657, 0.6083], ["Ga", 0.8336, 0.1636, 0.61], ["N", 0.1636, 0.6617, 0.5954], ["N", 0.3262, 0.9948, 0.5963], ["N", 0.164, 0.1616, 0.596], ["N", 0.3273, 0.4939, 0.5956], ["N", 0.498, 0.8337, 0.5955], ["N", 0.5014, 0.3317, 0.5957], ["N", 0.662, 0.6626, 0.5943], ["N", 0.8288, 0.9968, 0.595], ["N", 0.6661, 0.1632, 0.596], ["N", 0.8314, 0.4983, 0.596], ["N", 0.9977, 0.8315, 0.595], ["N", 0.0002, 0.3314, 0.5959], ["Ga", 0.166, 0.666, 0.5532], ["Ga", 0.332, 0.9991, 0.5537], ["Ga", 0.1666, 0.1663, 0.5535], ["Ga", 0.332, 0.4987, 0.5533], ["Ga", 0.5001, 0.834, 0.5532], ["Ga", 0.5008, 0.3332, 0.5533], ["Ga", 0.6661, 0.6661, 0.5526], ["Ga", 0.8327, 0.9999, 0.553], ["Ga", 0.6668, 0.1662, 0.5536], ["Ga", 0.8329, 0.4995, 0.5535], ["Ga", 0.0002, 0.8334, 0.553], ["Ga", 0.0005, 0.3333, 0.5536], ["N", 0.0, 0.5, 0.5392], ["N", 0.1667, 0.8333, 0.5392], ["N", 0.0, 0.0, 0.5392], ["N", 0.1667, 0.3333, 0.5392], ["N", 0.3333, 0.6667, 0.5392], ["N", 0.3333, 0.1667, 0.5392], ["N", 0.5, 0.5, 0.5392], ["N", 0.6667, 0.8333, 0.5392], ["N", 0.5, 0.0, 0.5392], ["N", 0.6667, 0.3333, 0.5392], ["N", 0.8333, 0.6667, 0.5392], ["N", 0.8333, 0.1667, 0.5392], ["Ga", 0.0, 0.5, 0.4967], ["Ga", 0.1667, 0.8333, 0.4967], ["Ga", 0.0, 0.0, 0.4967], ["Ga", 0.1667, 0.3333, 0.4967], ["Ga", 0.3333, 0.6667, 0.4967], ["Ga", 0.3333, 0.1667, 0.4967], ["Ga", 0.5, 0.5, 0.4967], ["Ga", 0.6667, 0.8333, 0.4967], ["Ga", 0.5, 0.0, 0.4967], ["Ga", 0.6667, 0.3333, 0.4967], ["Ga", 0.8333, 0.6667, 0.4967], ["Ga", 0.8333, 0.1667, 0.4967], ["N", 0.1667, 0.6667, 0.4827], ["N", 0.3333, 1.0, 0.4827], ["N", 0.1667, 0.1667, 0.4827], ["N", 0.3333, 0.5, 0.4827], ["N", 0.5, 0.8333, 0.4827], ["N", 0.5, 0.3333, 0.4827], ["N", 0.6667, 0.6667, 0.4827], ["N", 0.8333, 1.0, 0.4827], ["N", 0.6667, 0.1667, 0.4827], ["N", 0.8333, 0.5, 0.4827], ["N", 0.0, 0.8333, 0.4827], ["N", 1.0, 0.3333, 0.4827], ["Ga", 0.1667, 0.6667, 0.4402], ["Ga", 0.3333, 1.0, 0.4402], ["Ga", 0.1667, 0.1667, 0.4402], ["Ga", 0.3333, 0.5, 0.4402], ["Ga", 0.5, 0.8333, 0.4402], ["Ga", 0.5, 0.3333, 0.4402], ["Ga", 0.6667, 0.6667, 0.4402], ["Ga", 0.8333, 1.0, 0.4402], ["Ga", 0.6667, 0.1667, 0.4402], ["Ga", 0.8333, 0.5, 0.4402], ["Ga", 0.0, 0.8333, 0.4402], ["Ga", 1.0, 0.3333, 0.4402], ["N", 0.0, 0.5, 0.4263], ["N", 0.1667, 0.8333, 0.4263], ["N", 0.0, 0.0, 0.4263], ["N", 0.1667, 0.3333, 0.4263], ["N", 0.3333, 0.6667, 0.4263], ["N", 0.3333, 0.1667, 0.4263], ["N", 0.5, 0.5, 0.4263], ["N", 0.6667, 0.8333, 0.4263], ["N", 0.5, 0.0, 0.4263], ["N", 0.6667, 0.3333, 0.4263], ["N", 0.8333, 0.6667, 0.4263], ["N", 0.8333, 0.1667, 0.4263], ["Ga", 0.0, 0.5, 0.3838], ["Ga", 0.1667, 0.8333, 0.3838], ["Ga", 0.0, 0.0, 0.3838], ["Ga", 0.1667, 0.3333, 0.3838], ["Ga", 0.3333, 0.6667, 0.3838], ["Ga", 0.3333, 0.1667, 0.3838], ["Ga", 0.5, 0.5, 0.3838], ["Ga", 0.6667, 0.8333, 0.3838], ["Ga", 0.5, 0.0, 0.3838], ["Ga", 0.6667, 0.3333, 0.3838], ["Ga", 0.8333, 0.6667, 0.3838], ["Ga", 0.8333, 0.1667, 0.3838], ["N", 0.1667, 0.6667, 0.3699], ["N", 0.3333, 1.0, 0.3699], ["N", 0.1667, 0.1667, 0.3699], ["N", 0.3333, 0.5, 0.3699], ["N", 0.5, 0.8333, 0.3699], ["N", 0.5, 0.3333, 0.3699], ["N", 0.6667, 0.6667, 0.3699], ["N", 0.8333, 1.0, 0.3699], ["N", 0.6667, 0.1667, 0.3699], ["N", 0.8333, 0.5, 0.3699], ["N", 0.0, 0.8333, 0.3699], ["N", 1.0, 0.3333, 0.3699], ["H", 0.3333, 1.0, 0.3478], ["H", 0.1667, 0.1667, 0.3478], ["H", 0.3333, 0.5, 0.3478], ["H", 0.5, 0.8333, 0.3478], ["H", 0.6667, 0.6667, 0.3478], ["H", 0.6667, 0.1667, 0.3478], ["H", 0.8333, 0.5, 0.3478], ["H", 0.0, 0.8333, 0.3478], ["H", 1.0, 0.3333, 0.3478], ["Ga", 0.9965, 0.5041, 0.0027], ["Ga", 0.1674, 0.8462, 0.9976], ["Ga", 0.9996, 0.0072, 0.0047], ["Ga", 0.1629, 0.3351, 0.0003], ["Ga", 0.3313, 0.6702, 0.9999], ["Ga", 0.3345, 0.1762, 0.0013], ["Ga", 0.5015, 0.5071, 0.9954], ["Ga", 0.6622, 0.8363, 0.0002], ["Ga", 0.4999, 0.0053, 0.9996], ["Ga", 0.6649, 0.3361, 0.001], ["Ga", 0.8339, 0.6721, 0.0003], ["Ga", 0.8321, 0.1679, 0.0024], ["N", 0.1659, 0.6762, 0.0123], ["N", 0.3346, 0.0071, 0.0134], ["N", 0.1678, 0.1739, 0.0159], ["N", 0.3339, 0.5035, 0.0121], ["N", 0.4971, 0.837, 0.0143], ["N", 0.5007, 0.3431, 0.0133], ["N", 0.6652, 0.6703, 0.0126], ["N", 0.8281, 0.9992, 0.0153], ["N", 0.6649, 0.1692, 0.0143], ["N", 0.8292, 0.5042, 0.0146], ["N", 0.0005, 0.8379, 0.0143], ["N", 0.9983, 0.3372, 0.0157], ["Ga", 0.1673, 0.6688, 0.0558], ["Ga", 0.3335, 0.0006, 0.056], ["Ga", 0.1676, 0.1685, 0.0574], ["Ga", 0.3344, 0.5004, 0.0553], ["Ga", 0.4999, 0.834, 0.0564], ["Ga", 0.5002, 0.3356, 0.0559], ["Ga", 0.6658, 0.6665, 0.0555], ["Ga", 0.8318, 0.9994, 0.0573], ["Ga", 0.666, 0.1667, 0.0566], ["Ga", 0.8323, 0.5003, 0.0568], ["Ga", 0.0005, 0.833, 0.0566], ["Ga", 0.0003, 0.3335, 0.0572], ["N", 0.0, 0.5, 0.0703], ["N", 0.1667, 0.8333, 0.0703], ["N", 0.0, 0.0, 0.0703], ["N", 0.1667, 0.3333, 0.0703], ["N", 0.3333, 0.6667, 0.0703], ["N", 0.3333, 0.1667, 0.0703], ["N", 0.5, 0.5, 0.0703], ["N", 0.6667, 0.8333, 0.0703], ["N", 0.5, 0.0, 0.0703], ["N", 0.6667, 0.3333, 0.0703], ["N", 0.8333, 0.6667, 0.0703], ["N", 0.8333, 0.1667, 0.0703], ["Ga", 0.0, 0.5, 0.1128], ["Ga", 0.1667, 0.8333, 0.1128], ["Ga", 0.0, 0.0, 0.1128], ["Ga", 0.1667, 0.3333, 0.1128], ["Ga", 0.3333, 0.6667, 0.1128], ["Ga", 0.3333, 0.1667, 0.1128], ["Ga", 0.5, 0.5, 0.1128], ["Ga", 0.6667, 0.8333, 0.1128], ["Ga", 0.5, 0.0, 0.1128], ["Ga", 0.6667, 0.3333, 0.1128], ["Ga", 0.8333, 0.6667, 0.1128], ["Ga", 0.8333, 0.1667, 0.1128], ["N", 0.1667, 0.6667, 0.1267], ["N", 0.3333, 1.0, 0.1267], ["N", 0.1667, 0.1667, 0.1267], ["N", 0.3333, 0.5, 0.1267], ["N", 0.5, 0.8333, 0.1267], ["N", 0.5, 0.3333, 0.1267], ["N", 0.6667, 0.6667, 0.1267], ["N", 0.8333, 1.0, 0.1267], ["N", 0.6667, 0.1667, 0.1267], ["N", 0.8333, 0.5, 0.1267], ["N", 0.0, 0.8333, 0.1267], ["N", 1.0, 0.3333, 0.1267], ["Ga", 0.1667, 0.6667, 0.1693], ["Ga", 0.3333, 1.0, 0.1693], ["Ga", 0.1667, 0.1667, 0.1693], ["Ga", 0.3333, 0.5, 0.1693], ["Ga", 0.5, 0.8333, 0.1693], ["Ga", 0.5, 0.3333, 0.1693], ["Ga", 0.6667, 0.6667, 0.1693], ["Ga", 0.8333, 1.0, 0.1693], ["Ga", 0.6667, 0.1667, 0.1693], ["Ga", 0.8333, 0.5, 0.1693], ["Ga", 0.0, 0.8333, 0.1693], ["Ga", 1.0, 0.3333, 0.1693], ["N", 0.0, 0.5, 0.1832], ["N", 0.1667, 0.8333, 0.1832], ["N", 0.0, 0.0, 0.1832], ["N", 0.1667, 0.3333, 0.1832], ["N", 0.3333, 0.6667, 0.1832], ["N", 0.3333, 0.1667, 0.1832], ["N", 0.5, 0.5, 0.1832], ["N", 0.6667, 0.8333, 0.1832], ["N", 0.5, 0.0, 0.1832], ["N", 0.6667, 0.3333, 0.1832], ["N", 0.8333, 0.6667, 0.1832], ["N", 0.8333, 0.1667, 0.1832], ["Ga", 0.0, 0.5, 0.2257], ["Ga", 0.1667, 0.8333, 0.2257], ["Ga", 0.0, 0.0, 0.2257], ["Ga", 0.1667, 0.3333, 0.2257], ["Ga", 0.3333, 0.6667, 0.2257], ["Ga", 0.3333, 0.1667, 0.2257], ["Ga", 0.5, 0.5, 0.2257], ["Ga", 0.6667, 0.8333, 0.2257], ["Ga", 0.5, 0.0, 0.2257], ["Ga", 0.6667, 0.3333, 0.2257], ["Ga", 0.8333, 0.6667, 0.2257], ["Ga", 0.8333, 0.1667, 0.2257], ["N", 0.1667, 0.6667, 0.2396], ["N", 0.3333, 1.0, 0.2396], ["N", 0.1667, 0.1667, 0.2396], ["N", 0.3333, 0.5, 0.2396], ["N", 0.5, 0.8333, 0.2396], ["N", 0.5, 0.3333, 0.2396], ["N", 0.6667, 0.6667, 0.2396], ["N", 0.8333, 1.0, 0.2396], ["N", 0.6667, 0.1667, 0.2396], ["N", 0.8333, 0.5, 0.2396], ["N", 0.0, 0.8333, 0.2396], ["N", 1.0, 0.3333, 0.2396], ["H", 0.3333, 1.0, 0.2617], ["H", 0.1667, 0.1667, 0.2617], ["H", 0.3333, 0.5, 0.2617], ["H", 0.5, 0.8333, 0.2617], ["H", 0.6667, 0.6667, 0.2617], ["H", 0.6667, 0.1667, 0.2617], ["H", 0.8333, 0.5, 0.2617], ["H", 0.0, 0.8333, 0.2617], ["H", 1.0, 0.3333, 0.2617], ["O", 0.8699, 0.1838, 0.6496], ["Ta", 0.4824, 0.8419, 0.9377], ["O", 0.9616, 0.9026, 0.9205], ["O", 0.9583, 0.2618, 0.6984], ["O", 0.5706, 0.6269, 0.8072], ["Ta", 0.2434, 0.5406, 0.8289], ["O", 0.9376, 0.7309, 0.6972], ["O", 0.0891, 0.7117, 0.9181], ["Ta", 0.6631, 0.3308, 0.9223], ["O", 0.0021, 0.1571, 0.806], ["O", 0.7288, 0.5633, 0.8394], ["O", 0.1937, 0.8921, 0.7441], ["Ta", 0.0291, 0.6443, 0.6791], ["O", 0.1186, 0.773, 0.6485], ["Ta", 0.1397, 0.3005, 0.8946], ["O", 0.581, 0.0073, 0.8589], ["O", 0.9239, 0.86, 0.8238], ["In", 0.8329, 0.9887, 0.9365], ["Ta", 0.9106, 0.707, 0.9225], ["O", 0.6572, 0.7639, 0.7537], ["O", 0.4773, 0.0233, 0.649], ["O", 0.5102, 0.3529, 0.7966], ["O", 0.2823, 0.9599, 0.867], ["Ta", 0.3529, 0.35, 0.6774], ["O", 0.5104, 0.5308, 0.8694], ["O", 0.6569, 0.7998, 0.6481], ["Ta", 0.1851, 0.7688, 0.8826], ["O", 0.665, 0.9731, 0.908], ["O", 0.3399, 0.035, 0.7015], ["O", 0.709, 0.8217, 0.8587], ["O", 0.3541, 0.6978, 0.9599], ["Ta", 0.8296, 0.3078, 0.6775], ["O", 0.7843, 0.2244, 0.802], ["Ta", 0.9785, 0.3413, 0.9432], ["O", 0.8126, 0.5038, 0.9157], ["O", 0.0628, 0.4458, 0.8129], ["Ta", 0.5542, 0.8263, 0.872], ["O", 0.4563, 0.2715, 0.8512], ["O", 0.3826, 0.5162, 0.6964], ["O", 0.5231, 0.3683, 0.9103], ["Ta", 0.1557, 0.053, 0.9418], ["O", 0.4821, 0.8494, 0.7518], ["In", 0.6324, 0.0676, 0.7779], ["O", 0.1694, 0.9044, 0.9588], ["Ta", 0.4015, 0.1741, 0.7837], ["O", 0.3575, 0.6757, 0.6479], ["O", 0.8376, 0.3159, 0.8587], ["O", 0.6562, 0.1804, 0.6964], ["Ta", 0.6664, 0.8879, 0.7236], ["O", 0.8559, 0.6863, 0.9606], ["O", 0.185, 0.1538, 0.9058], ["O", 0.0844, 0.4292, 0.9095], ["O", 0.1623, 0.2883, 0.6513], ["O", 0.8132, 0.9802, 0.6936], ["O", 0.969, 0.4796, 0.9634], ["Ta", 0.8464, 0.8156, 0.6767], ["O", 0.8261, 0.6888, 0.6474], ["O", 0.6151, 0.9039, 0.8045], ["Ta", 0.5143, 0.4626, 0.8327], ["O", 0.7486, 0.677, 0.8984], ["O", 0.4752, 0.5029, 0.6484], ["O", 0.5882, 0.1848, 0.8898], ["O", 0.6388, 0.3114, 0.9616], ["O", 0.4855, 0.3197, 0.6949], ["Ta", 0.0333, 0.0127, 0.7986], ["Ta", 0.4582, 0.1064, 0.8554], ["O", 0.0247, 0.9804, 0.6987], ["O", 0.6509, 0.8523, 0.9596], ["O", 0.8586, 0.1048, 0.8549], ["O", 0.3683, 0.8253, 0.9018], ["O", 0.5037, 0.1272, 0.7593], ["O", 0.4646, 0.0825, 0.8153], ["O", 0.1302, 0.3385, 0.9612], ["Ta", 0.9231, 0.2635, 0.8273], ["O", 0.2941, 0.1839, 0.752], ["In", 0.3397, 0.8535, 0.7224], ["O", 0.5028, 0.8282, 0.6976], ["Ta", 0.8236, 0.733, 0.8568], ["O", 0.4107, 0.7022, 0.8493], ["O", 0.8868, 0.4674, 0.6992], ["Ta", 0.4927, 0.6786, 0.6717], ["O", 0.5218, 0.5358, 0.9551], ["O", 0.3672, 0.2033, 0.6493], ["O", 0.3156, 0.4341, 0.9104], ["O", 0.9605, 0.9867, 0.6486], ["Ta", 0.5293, 0.742, 0.7844], ["Ta", 0.1712, 0.0306, 0.7279], ["O", 0.6764, 0.3067, 0.6505], ["O", 0.9758, 0.4808, 0.6503], ["Ta", 0.0075, 0.1444, 0.6785], ["O", 0.3304, 0.4315, 0.8246], ["O", 0.6727, 0.7216, 0.698], ["O", 0.3072, 0.1899, 0.9621], ["O", 0.1256, 0.3431, 0.8567], ["O", 0.219, 0.0735, 0.8063], ["O", 0.4944, 0.9897, 0.959], ["O", 0.7996, 0.266, 0.9183], ["O", 0.0235, 0.9873, 0.7587], ["O", 0.994, 0.7563, 0.873], ["O", 0.8439, 0.1619, 0.9627], ["Ta", 0.763, 0.1529, 0.8827], ["Ta", 0.4938, 0.1579, 0.6758], ["O", 0.1641, 0.6309, 0.858], ["O", 0.9471, 0.1668, 0.9085], ["O", 0.1932, 0.2174, 0.7005], ["O", 0.5224, 0.7173, 0.9082], ["O", 0.0123, 0.0471, 0.9651], ["Ta", 0.5073, 0.5308, 0.914], ["O", 0.1803, 0.6844, 0.7016], ["O", 0.3282, 0.6395, 0.7945], ["O", 0.7473, 0.05, 0.7444]]}, "structure_after_r2scan": {"lattice_angstrom": [[9.567, 5.524, 0.0], [-9.567, 5.524, 0.0], [0.0, 0.0, 46.035]], "sites_fractional": [["Ga", 0.9993, 0.497, 0.6101], ["Ga", 0.1609, 0.8258, 0.6105], ["Ga", 0.9958, 0.9953, 0.6087], ["Ga", 0.1647, 0.3273, 0.6109], ["Ga", 0.3325, 0.6649, 0.6081], ["Ga", 0.3344, 0.1659, 0.6098], ["Ga", 0.4994, 0.4983, 0.6082], ["Ga", 0.6652, 0.8302, 0.6082], ["Ga", 0.497, 0.999, 0.6098], ["Ga", 0.6691, 0.3309, 0.6105], ["Ga", 0.831, 0.6662, 0.6082], ["Ga", 0.8355, 0.1643, 0.6099], ["N", 0.1651, 0.6624, 0.5955], ["N", 0.3275, 0.9955, 0.5963], ["N", 0.1656, 0.1625, 0.5961], ["N", 0.3291, 0.4945, 0.5956], ["N", 0.4993, 0.8343, 0.5954], ["N", 0.5031, 0.3323, 0.5957], ["N", 0.6638, 0.6634, 0.5942], ["N", 0.8309, 0.9976, 0.595], ["N", 0.6678, 0.1639, 0.596], ["N", 0.8331, 0.4988, 0.5961], ["N", 0.9992, 0.8319, 0.5951], ["N", 0.002, 0.332, 0.596], ["Ga", 0.1661, 0.6661, 0.5533], ["Ga", 0.3321, 0.9991, 0.5537], ["Ga", 0.1667, 0.1664, 0.5535], ["Ga", 0.3321, 0.4988, 0.5532], ["Ga", 0.5002, 0.8341, 0.5531], ["Ga", 0.501, 0.3333, 0.5533], ["Ga", 0.6664, 0.6662, 0.5525], ["Ga", 0.833, 0.0001, 0.553], ["Ga", 0.667, 0.1663, 0.5536], ["Ga", 0.8332, 0.4996, 0.5535], ["Ga", 0.0004, 0.8335, 0.5531], ["Ga", 0.0008, 0.3335, 0.5536], ["N", 0.0, 0.5, 0.5392], ["N", 0.1667, 0.8333, 0.5392], ["N", 0.0, 0.0, 0.5392], ["N", 0.1667, 0.3333, 0.5392], ["N", 0.3333, 0.6667, 0.5392], ["N", 0.3333, 0.1667, 0.5392], ["N", 0.5, 0.5, 0.5392], ["N", 0.6667, 0.8333, 0.5392], ["N", 0.5, 0.0, 0.5392], ["N", 0.6667, 0.3333, 0.5392], ["N", 0.8333, 0.6667, 0.5392], ["N", 0.8333, 0.1667, 0.5392], ["Ga", 0.0, 0.5, 0.4967], ["Ga", 0.1667, 0.8333, 0.4967], ["Ga", 0.0, 0.0, 0.4967], ["Ga", 0.1667, 0.3333, 0.4967], ["Ga", 0.3333, 0.6667, 0.4967], ["Ga", 0.3333, 0.1667, 0.4967], ["Ga", 0.5, 0.5, 0.4967], ["Ga", 0.6667, 0.8333, 0.4967], ["Ga", 0.5, 0.0, 0.4967], ["Ga", 0.6667, 0.3333, 0.4967], ["Ga", 0.8333, 0.6667, 0.4967], ["Ga", 0.8333, 0.1667, 0.4967], ["N", 0.1667, 0.6667, 0.4827], ["N", 0.3333, 1.0, 0.4827], ["N", 0.1667, 0.1667, 0.4827], ["N", 0.3333, 0.5, 0.4827], ["N", 0.5, 0.8333, 0.4827], ["N", 0.5, 0.3333, 0.4827], ["N", 0.6667, 0.6667, 0.4827], ["N", 0.8333, 1.0, 0.4827], ["N", 0.6667, 0.1667, 0.4827], ["N", 0.8333, 0.5, 0.4827], ["N", 0.0, 0.8333, 0.4827], ["N", 1.0, 0.3333, 0.4827], ["Ga", 0.1667, 0.6667, 0.4402], ["Ga", 0.3333, 1.0, 0.4402], ["Ga", 0.1667, 0.1667, 0.4402], ["Ga", 0.3333, 0.5, 0.4402], ["Ga", 0.5, 0.8333, 0.4402], ["Ga", 0.5, 0.3333, 0.4402], ["Ga", 0.6667, 0.6667, 0.4402], ["Ga", 0.8333, 1.0, 0.4402], ["Ga", 0.6667, 0.1667, 0.4402], ["Ga", 0.8333, 0.5, 0.4402], ["Ga", 0.0, 0.8333, 0.4402], ["Ga", 1.0, 0.3333, 0.4402], ["N", 0.0, 0.5, 0.4263], ["N", 0.1667, 0.8333, 0.4263], ["N", 0.0, 0.0, 0.4263], ["N", 0.1667, 0.3333, 0.4263], ["N", 0.3333, 0.6667, 0.4263], ["N", 0.3333, 0.1667, 0.4263], ["N", 0.5, 0.5, 0.4263], ["N", 0.6667, 0.8333, 0.4263], ["N", 0.5, 0.0, 0.4263], ["N", 0.6667, 0.3333, 0.4263], ["N", 0.8333, 0.6667, 0.4263], ["N", 0.8333, 0.1667, 0.4263], ["Ga", 0.0, 0.5, 0.3838], ["Ga", 0.1667, 0.8333, 0.3838], ["Ga", 0.0, 0.0, 0.3838], ["Ga", 0.1667, 0.3333, 0.3838], ["Ga", 0.3333, 0.6667, 0.3838], ["Ga", 0.3333, 0.1667, 0.3838], ["Ga", 0.5, 0.5, 0.3838], ["Ga", 0.6667, 0.8333, 0.3838], ["Ga", 0.5, 0.0, 0.3838], ["Ga", 0.6667, 0.3333, 0.3838], ["Ga", 0.8333, 0.6667, 0.3838], ["Ga", 0.8333, 0.1667, 0.3838], ["N", 0.1667, 0.6667, 0.3699], ["N", 0.3333, 1.0, 0.3699], ["N", 0.1667, 0.1667, 0.3699], ["N", 0.3333, 0.5, 0.3699], ["N", 0.5, 0.8333, 0.3699], ["N", 0.5, 0.3333, 0.3699], ["N", 0.6667, 0.6667, 0.3699], ["N", 0.8333, 1.0, 0.3699], ["N", 0.6667, 0.1667, 0.3699], ["N", 0.8333, 0.5, 0.3699], ["N", 0.0, 0.8333, 0.3699], ["N", 1.0, 0.3333, 0.3699], ["H", 0.3333, 1.0, 0.3478], ["H", 0.1667, 0.1667, 0.3478], ["H", 0.3333, 0.5, 0.3478], ["H", 0.5, 0.8333, 0.3478], ["H", 0.6667, 0.6667, 0.3478], ["H", 0.6667, 0.1667, 0.3478], ["H", 0.8333, 0.5, 0.3478], ["H", 0.0, 0.8333, 0.3478], ["H", 1.0, 0.3333, 0.3478], ["Ga", 0.9987, 0.5016, 0.0022], ["Ga", 0.1697, 0.843, 0.998], ["Ga", 0.0025, 0.0054, 0.0045], ["Ga", 0.1665, 0.3337, 0.0004], ["Ga", 0.334, 0.6684, 0.9997], ["Ga", 0.3363, 0.1734, 0.0012], ["Ga", 0.5048, 0.505, 0.995], ["Ga", 0.6649, 0.8344, 0.0001], ["Ga", 0.502, 0.0027, 0.9991], ["Ga", 0.6671, 0.3335, 0.0005], ["Ga", 0.8366, 0.6697, 0.9999], ["Ga", 0.835, 0.1661, 0.0019], ["N", 0.1681, 0.6734, 0.0123], ["N", 0.3373, 0.005, 0.0133], ["N", 0.1702, 0.1722, 0.0159], ["N", 0.3375, 0.5023, 0.0121], ["N", 0.4996, 0.8353, 0.0141], ["N", 0.5032, 0.3409, 0.013], ["N", 0.6681, 0.6684, 0.0124], ["N", 0.8312, 0.9978, 0.0152], ["N", 0.6673, 0.1667, 0.014], ["N", 0.8317, 0.5017, 0.0143], ["N", 0.0026, 0.8359, 0.0142], ["N", 0.0011, 0.3354, 0.0155], ["Ga", 0.1675, 0.6684, 0.0558], ["Ga", 0.334, 0.0004, 0.056], ["Ga", 0.1678, 0.1684, 0.0574], ["Ga", 0.3348, 0.5002, 0.0553], ["Ga", 0.5001, 0.834, 0.0563], ["Ga", 0.5005, 0.3355, 0.0557], ["Ga", 0.6662, 0.6662, 0.0554], ["Ga", 0.8321, 0.9992, 0.0572], ["Ga", 0.6662, 0.1663, 0.0564], ["Ga", 0.8326, 0.5001, 0.0565], ["Ga", 0.0005, 0.8328, 0.0565], ["Ga", 0.0005, 0.3334, 0.057], ["N", 0.0, 0.5, 0.0703], ["N", 0.1667, 0.8333, 0.0703], ["N", 0.0, 0.0, 0.0703], ["N", 0.1667, 0.3333, 0.0703], ["N", 0.3333, 0.6667, 0.0703], ["N", 0.3333, 0.1667, 0.0703], ["N", 0.5, 0.5, 0.0703], ["N", 0.6667, 0.8333, 0.0703], ["N", 0.5, 0.0, 0.0703], ["N", 0.6667, 0.3333, 0.0703], ["N", 0.8333, 0.6667, 0.0703], ["N", 0.8333, 0.1667, 0.0703], ["Ga", 0.0, 0.5, 0.1128], ["Ga", 0.1667, 0.8333, 0.1128], ["Ga", 0.0, 0.0, 0.1128], ["Ga", 0.1667, 0.3333, 0.1128], ["Ga", 0.3333, 0.6667, 0.1128], ["Ga", 0.3333, 0.1667, 0.1128], ["Ga", 0.5, 0.5, 0.1128], ["Ga", 0.6667, 0.8333, 0.1128], ["Ga", 0.5, 0.0, 0.1128], ["Ga", 0.6667, 0.3333, 0.1128], ["Ga", 0.8333, 0.6667, 0.1128], ["Ga", 0.8333, 0.1667, 0.1128], ["N", 0.1667, 0.6667, 0.1267], ["N", 0.3333, 1.0, 0.1267], ["N", 0.1667, 0.1667, 0.1267], ["N", 0.3333, 0.5, 0.1267], ["N", 0.5, 0.8333, 0.1267], ["N", 0.5, 0.3333, 0.1267], ["N", 0.6667, 0.6667, 0.1267], ["N", 0.8333, 1.0, 0.1267], ["N", 0.6667, 0.1667, 0.1267], ["N", 0.8333, 0.5, 0.1267], ["N", 0.0, 0.8333, 0.1267], ["N", 1.0, 0.3333, 0.1267], ["Ga", 0.1667, 0.6667, 0.1693], ["Ga", 0.3333, 1.0, 0.1693], ["Ga", 0.1667, 0.1667, 0.1693], ["Ga", 0.3333, 0.5, 0.1693], ["Ga", 0.5, 0.8333, 0.1693], ["Ga", 0.5, 0.3333, 0.1693], ["Ga", 0.6667, 0.6667, 0.1693], ["Ga", 0.8333, 1.0, 0.1693], ["Ga", 0.6667, 0.1667, 0.1693], ["Ga", 0.8333, 0.5, 0.1693], ["Ga", 0.0, 0.8333, 0.1693], ["Ga", 1.0, 0.3333, 0.1693], ["N", 0.0, 0.5, 0.1832], ["N", 0.1667, 0.8333, 0.1832], ["N", 0.0, 0.0, 0.1832], ["N", 0.1667, 0.3333, 0.1832], ["N", 0.3333, 0.6667, 0.1832], ["N", 0.3333, 0.1667, 0.1832], ["N", 0.5, 0.5, 0.1832], ["N", 0.6667, 0.8333, 0.1832], ["N", 0.5, 0.0, 0.1832], ["N", 0.6667, 0.3333, 0.1832], ["N", 0.8333, 0.6667, 0.1832], ["N", 0.8333, 0.1667, 0.1832], ["Ga", 0.0, 0.5, 0.2257], ["Ga", 0.1667, 0.8333, 0.2257], ["Ga", 0.0, 0.0, 0.2257], ["Ga", 0.1667, 0.3333, 0.2257], ["Ga", 0.3333, 0.6667, 0.2257], ["Ga", 0.3333, 0.1667, 0.2257], ["Ga", 0.5, 0.5, 0.2257], ["Ga", 0.6667, 0.8333, 0.2257], ["Ga", 0.5, 0.0, 0.2257], ["Ga", 0.6667, 0.3333, 0.2257], ["Ga", 0.8333, 0.6667, 0.2257], ["Ga", 0.8333, 0.1667, 0.2257], ["N", 0.1667, 0.6667, 0.2396], ["N", 0.3333, 1.0, 0.2396], ["N", 0.1667, 0.1667, 0.2396], ["N", 0.3333, 0.5, 0.2396], ["N", 0.5, 0.8333, 0.2396], ["N", 0.5, 0.3333, 0.2396], ["N", 0.6667, 0.6667, 0.2396], ["N", 0.8333, 1.0, 0.2396], ["N", 0.6667, 0.1667, 0.2396], ["N", 0.8333, 0.5, 0.2396], ["N", 0.0, 0.8333, 0.2396], ["N", 1.0, 0.3333, 0.2396], ["H", 0.3333, 1.0, 0.2617], ["H", 0.1667, 0.1667, 0.2617], ["H", 0.3333, 0.5, 0.2617], ["H", 0.5, 0.8333, 0.2617], ["H", 0.6667, 0.6667, 0.2617], ["H", 0.6667, 0.1667, 0.2617], ["H", 0.8333, 0.5, 0.2617], ["H", 0.0, 0.8333, 0.2617], ["H", 1.0, 0.3333, 0.2617], ["O", 0.873, 0.1848, 0.6495], ["Ta", 0.4877, 0.8347, 0.9374], ["O", 0.9678, 0.8925, 0.9199], ["O", 0.9611, 0.2602, 0.6985], ["O", 0.5807, 0.6161, 0.8058], ["Ta", 0.2555, 0.5316, 0.8285], ["O", 0.9438, 0.7323, 0.6974], ["O", 0.1011, 0.7073, 0.9174], ["Ta", 0.6746, 0.3222, 0.9217], ["O", 0.0218, 0.1496, 0.8071], ["O", 0.7419, 0.5552, 0.8383], ["O", 0.2001, 0.8922, 0.7438], ["Ta", 0.0352, 0.6448, 0.6794], ["O", 0.1215, 0.7743, 0.6487], ["Ta", 0.152, 0.2921, 0.8945], ["O", 0.5954, 0.0001, 0.8583], ["O", 0.9325, 0.8482, 0.823], ["In", 0.8397, 0.9809, 0.9361], ["Ta", 0.9202, 0.6972, 0.9221], ["O", 0.6728, 0.7668, 0.7533], ["O", 0.4805, 0.0237, 0.6488], ["O", 0.5206, 0.341, 0.7956], ["O", 0.2941, 0.9524, 0.8653], ["Ta", 0.3575, 0.3511, 0.6774], ["O", 0.5249, 0.5214, 0.8684], ["O", 0.657, 0.8008, 0.6477], ["Ta", 0.1939, 0.763, 0.8813], ["O", 0.6735, 0.9661, 0.9078], ["O", 0.343, 0.0357, 0.7011], ["O", 0.7182, 0.8122, 0.8588], ["O", 0.3592, 0.6914, 0.9597], ["Ta", 0.834, 0.3087, 0.6774], ["O", 0.8016, 0.2118, 0.8008], ["Ta", 0.989, 0.3363, 0.9429], ["O", 0.8251, 0.4951, 0.9148], ["O", 0.0738, 0.4361, 0.8127], ["Ta", 0.5633, 0.8175, 0.872], ["O", 0.4695, 0.2629, 0.8501], ["O", 0.3868, 0.5167, 0.6963], ["O", 0.5357, 0.361, 0.9099], ["Ta", 0.1605, 0.0413, 0.9413], ["O", 0.4837, 0.8324, 0.7517], ["In", 0.6352, 0.0583, 0.779], ["O", 0.1726, 0.8929, 0.9587], ["Ta", 0.4073, 0.1632, 0.7823], ["O", 0.3573, 0.6742, 0.6478], ["O", 0.8457, 0.3045, 0.8576], ["O", 0.6601, 0.1803, 0.6961], ["Ta", 0.6702, 0.8849, 0.7232], ["O", 0.8623, 0.6764, 0.9602], ["O", 0.1937, 0.143, 0.9053], ["O", 0.0955, 0.4209, 0.9092], ["O", 0.1668, 0.2894, 0.6514], ["O", 0.818, 0.979, 0.6933], ["O", 0.9792, 0.4749, 0.9628], ["Ta", 0.8516, 0.8155, 0.6769], ["O", 0.8292, 0.6892, 0.6474], ["O", 0.6223, 0.8931, 0.8045], ["Ta", 0.5269, 0.4547, 0.8313], ["O", 0.7566, 0.6651, 0.8982], ["O", 0.4793, 0.5043, 0.6482], ["O", 0.5987, 0.1762, 0.8893], ["O", 0.649, 0.3057, 0.9612], ["O", 0.4907, 0.3211, 0.6947], ["Ta", 0.0456, 0.002, 0.7984], ["Ta", 0.4724, 0.0991, 0.8545], ["O", 0.0308, 0.9818, 0.6985], ["O", 0.6564, 0.8471, 0.9595], ["O", 0.8731, 0.0958, 0.8551], ["O", 0.3798, 0.8187, 0.901], ["O", 0.4985, 0.1024, 0.7578], ["O", 0.4878, 0.0795, 0.8143], ["O", 0.1395, 0.3321, 0.961], ["Ta", 0.9377, 0.2538, 0.8267], ["O", 0.3031, 0.1843, 0.7517], ["In", 0.347, 0.8539, 0.723], ["O", 0.5075, 0.8294, 0.6972], ["Ta", 0.8327, 0.724, 0.8559], ["O", 0.4206, 0.6896, 0.8498], ["O", 0.892, 0.4679, 0.6994], ["Ta", 0.4943, 0.6784, 0.671], ["O", 0.5299, 0.5288, 0.9546], ["O", 0.3702, 0.204, 0.6493], ["O", 0.3293, 0.427, 0.9091], ["O", 0.964, 0.987, 0.6486], ["Ta", 0.5397, 0.7347, 0.7834], ["Ta", 0.1782, 0.0307, 0.7272], ["O", 0.6795, 0.3084, 0.6505], ["O", 0.9795, 0.4811, 0.6503], ["Ta", 0.0124, 0.1451, 0.6786], ["O", 0.3422, 0.422, 0.8239], ["O", 0.6759, 0.7213, 0.6974], ["O", 0.3093, 0.1795, 0.9619], ["O", 0.1388, 0.3353, 0.8567], ["O", 0.2318, 0.0573, 0.8054], ["O", 0.4982, 0.9825, 0.9586], ["O", 0.811, 0.2583, 0.9176], ["O", 0.0305, 0.9846, 0.7584], ["O", 0.0039, 0.749, 0.8724], ["O", 0.8534, 0.1574, 0.9625], ["Ta", 0.7759, 0.1447, 0.882], ["Ta", 0.4986, 0.1592, 0.6754], ["O", 0.1748, 0.6261, 0.8569], ["O", 0.9579, 0.1586, 0.9085], ["O", 0.1981, 0.2176, 0.7006], ["O", 0.5331, 0.7101, 0.9082], ["O", 0.0172, 0.0368, 0.9647], ["Ta", 0.522, 0.5247, 0.9132], ["O", 0.1872, 0.6857, 0.7016], ["O", 0.3385, 0.6308, 0.7947], ["O", 0.7446, 0.0482, 0.7434]]}, "definitions": "The barrier for holes is the channel's valence edge less the insulator's, and that for electrons is the insulator's conduction edge less the channel's. By our own rule, the glass's valence edge passes over one filled level for every 20 anions, which in oxides usually puts it 0.2 to 0.7 eV under the highest, and with nitrogen can put it further. Its conduction edge passes over up to as many empty levels that are spread over fewer than ten atoms.", "run_times": ["r²SCAN and HSE06 on the channel's crystal (4 atoms): 11 s on 16 vCPUs (Intel Xeon).", "melt, quench and vibrations of the glass with PET-MAD, 6 runs (102 atoms): 977 to 1,163 s each on 4 vCPUs (Intel Xeon).", "r²SCAN relaxation of the glass in the DFT code, 6 runs (102 atoms): 359 to 1,834 s each on 16 vCPUs (Intel Xeon).", "levels of the glass in the DFT code, once with HSE06 and twice with dielectric-dependent PBE0, 6 runs (102 atoms): 379 to 1,268 s each on 16 vCPUs (Intel Xeon).", "melt and quench of the insulator on the channel with PET-MAD, 10 runs (279 atoms): 822 to 1,448 s each on 16 vCPUs (AMD EPYC, Intel Xeon).", "r²SCAN relaxation of the stack in the DFT code, 10 runs (369 atoms): 423 to 1,060 s each on 16 vCPUs (Intel Xeon)."]}